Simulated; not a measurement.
{"formula": "C6H8O4Zn", "space_group": "P-1", "property": "refractive index and optical absorption", "method": {"name": "r²SCAN+rVV10 by independent particles, moved to HSE06's gap, without excitons, local fields, phonons or spin–orbit coupling", "program": "dft", "known_error": "In our tests on 54 crystals with direct gaps over 1.2 eV, it missed the refractive index measured below the gap by 3% on average, while Abbe numbers were about a quarter too high, and absorption near the edge was often only half the measured."}, "notes": ["Local fields would lower the index and the absorption most for light polarised perpendicular to its layers. In our tests on four layered semiconductors, that index less the one within the layers was 0.2 to 0.6 too high, so a large birefringence may be half the real one, and a small one many times too small or of the wrong sign.", "The onsets share the error of HSE06's gap. In our tests on 19 crystals other than halides to which it gave over 6 eV, HSE06 missed the measured gap, mostly an edge of absorption, by 0.65 eV on average, and was usually too narrow.", "The remaining notes are on the crystal's structure and ground state.", "Another structure of this formula may hold other molecules, as an isomer does, and then isn't a form of the same compound.", "The gap in r²SCAN+rVV10 is typically 20 to 30% too narrow, by our tests."], "values": {"refractive_index_at_long_wavelengths": 1.6, "electronic_permittivity": 2.57, "refractive_index_at_589_nm": 1.62, "refractive_index_at_589_nm_by_polarisation": {"at 27° from b": 1.56, "at 23° from c": 1.61, "at 38° from a": 1.69}, "birefringence_at_long_wavelengths": 0.122, "birefringence_at_589_nm": 0.128, "abbe_number": 61, "onset_of_direct_absorption_at_1_per_μm_eV": 7.01, "onset_above_band_gap_eV": 0.1, "onset_of_direct_absorption_at_10_per_μm_eV": 7.31, "direct_absorption_at_589_nm_per_μm": 0, "efficiency_of_an_ideal_solar_cell_0.5_μm_thick_by_direct_absorption_percent": 0.0}, "structure": {"cell": {"a": 4.813, "b": 6.594, "c": 11.42, "alpha": 106.17, "beta": 94.13, "gamma": 94.55}, "sites": [["Zn", "2i", 0.2445, 0.2034, 0.0883], ["H", "2i", 0.0859, 0.8032, 0.3346], ["H", "2i", 0.0866, 0.8377, 0.6154], ["H", "2i", 0.1971, 0.4491, 0.5663], ["H", "2i", 0.2551, 1.0009, 0.5372], ["H", "2i", 0.4333, 0.9569, 0.6683], ["H", "2i", 0.4989, 0.3118, 0.5633], ["H", "2i", 0.5087, 0.3539, 0.7851], ["H", "2i", 0.5209, 0.5831, 0.6439], ["C", "2i", 0.0496, 0.1223, 0.827], ["C", "2i", 0.1137, 0.174, 0.7097], ["C", "2i", 0.1933, 0.5639, 0.8187], ["C", "2i", 0.2304, 0.9803, 0.6275], ["C", "2i", 0.3149, 0.3761, 0.7367], ["C", "2i", 0.3867, 0.4334, 0.6206], ["O", "2i", 0.0694, 0.4508, 0.1783], ["O", "2i", 0.1678, 0.0022, 0.1788], ["O", "2i", 0.2219, 0.2008, 0.9199], ["O", "2i", 0.3469, 0.7313, 0.8766]], "relaxed_in": "r²SCAN+rVV10", "starting_structure": "a measured one from the Crystallography Open Database"}, "ground_state": {"method": "r²SCAN+rVV10", "program": "dft", "energy_above_hull_meV_per_atom": 102, "magnetic_order": "none"}, "notes_on_the_results": {"notes": ["Every transition is moved up by 1.34 eV, which makes the least direct gap 6.92 eV, as in HSE06. That is also its band gap.", "The transition across r²SCAN+rVV10's least direct gap, at Γ, is forbidden or nearly so: its Kane energy 2|p|²/m is under 0.01 eV. The first transition at that point whose mean Kane energy is 1 eV or more lies 0.61 eV higher.", "Some polarisation reaches 1 per μm at 6.98 eV, and at 7.24 eV all of them do, a spread of 0.27 eV. The first polarisation lies at 34° from b and the last at 36° from c, 88° apart.", "Up to 14 eV, the mean ε₂, smoothed, has peaks of 3.5 at 8.3 eV, 1.4 at 9.0 eV and 2.0 at 9.7 eV.", "The remaining notes are on the crystal's structure and ground state.", "Another structure of this formula, a measured one (COD 4106603) in space group P2/c, lies 7 meV per atom below the crystal."]}, "run_times": {"this_property": ["HSE06 single point with band energies (38 atoms, 24 k-points, bands at 5 k-points): 30 s on 16 vCPUs (AMD EPYC).", "r²SCAN+rVV10 single point with independent-particle optics, 2 runs (38 atoms, 64 k-points): 24 s (1 k-point for the optics, 65 empty bands) and 3.9 min (93 empty bands) on 16 vCPUs (AMD EPYC).", "Together these used 77 vCPU-minutes."]}}